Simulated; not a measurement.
{"formula": "NiTe", "space_group": "P6_3/mmc", "property": "Bader charges", "method": {"name": "r²SCAN, with Bader's analysis of the density", "program": "our DFT code", "known_error": "In our tests on over 100 crystals, our DFT code's and VASP's mean charges of an element differed by 0.01 e in the median, and by about 0.3 e at most, in perchlorates, where our DFT code's match a calculation with all the electrons."}, "notes": ["A Bader charge is not an oxidation state: in a salt it's usually smaller, and in an alloy it also counts how the atoms share the space.", "Our own script averages the atoms' charges, and gives any maximum of the density on a bond between two like atoms of a non-metal or metalloid to those atoms.", "Electrons between the atoms, as in an electride, count as an atom's unless the density has a maximum there.", "The values leave out spin–orbit coupling.", "The remaining notes are on the crystal's structure and ground state.", "A real form can lie above another if it is made at high pressure or temperature. DFT can also misrank two forms, as r²SCAN puts rutile above anatase, and hcp Co above bcc."], "caution": "The crystal's structure or ground state is in some doubt; see the notes after the results.", "structure": {"cell": {"a": 4.007, "c": 5.321}, "sites": [["Ni", "2a", 0, 0, 0], ["Te", "2c", "1/3", "2/3", 0.25]], "relaxed_in": "r²SCAN", "starting_structure": "a calculated one from the Materials Project"}, "values": {"mean_charges_e": {"Ni": 0.13, "Te": -0.13}, "mean_basin_volumes_Å3": {"Ni": 12.3, "Te": 24.7}}, "ground_state": {"method": "r²SCAN", "program": "our DFT code", "energy_above_hull_meV_per_atom": 46, "magnetic_order": "antiferromagnetic", "kind_of_order_is_decided_in_this_method": false}, "notes_on_the_results": {"notes": ["The remaining notes are on the crystal's structure and ground state.", "Another structure of this formula, one built by analogy with a form of NiSe, in space group R3m, lies 42 meV per atom below the crystal.", "The magnetic order is undecided, since the lowest states are too close to rank with confidence. DFT often gives a metal weak moments that the real one lacks, so this one's may not be real."]}, "run_times": {"this_property": ["Our DFT code, r²SCAN single point with Bader charges (4 atoms, 3,757 k-points, spin-polarised): 42 s on 16 vCPUs (AMD EPYC)."]}}